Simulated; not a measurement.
{"formula": "Ba2GaGeN", "space_group": "P2_1/m", "property": "point defect", "of": {"defect": "N vacancy"}, "method": {"name": "r²SCAN+rVV10 supercell at one k-point, searched from several starting structures in PBEsol, relaxed in VASP, given its energies by single points in our DFT code, corrected for its size, and set against HSE06's band edges", "program": "VASP 6.6.1 for the supercells' structures, with our DFT code for their energies, our DFT code for the band edges and the permittivity, and pydefect 0.10.1 for the correction", "known_error": "Seven anion vacancies' levels were 0.6 eV from measured ones on average; formation energies were 0.5 eV off for Schottky and Frenkel pairs, nearly all in halides, and a like calculation of neutral oxygen vacancies was 0.8 eV off; those tests had no host whose gap r²SCAN closes. All those tests but the oxygen vacancies' had VASP's energies for the supercells, and not our DFT code's. The cells weren't relaxed again in our DFT code, which would usually change the energies only slightly."}, "caution": "Some of these results are doubtful; see the notes after them.", "values": {"host_band_gap_eV": 0.38, "stable_charges": [1, 0], "further_charges_may_be_stable": true, "transition_levels": [{"charges": "+1/0", "above_valence_band_eV": 0.37, "below_conduction_band_eV": 0.01, "kind": "shallow donor"}], "formation_energy_with_fermi_level_at_valence_band_top_eV": {"+2": 0.41, "+1": -0.03, "0": 0.34}, "formation_energy_with_fermi_level_in_mid_gap_eV": 0.16, "growth_for_these_energies": {"favours_the_defect": "most", "chemical_potentials_from_elements_at_0_K_eV": {"N": -1.3}, "in_equilibrium_with": ["solid Ba₃Ga₂Ge₂ (structure by analogy)", "solid BaGa₂ from the Materials Project", "solid Ba₂Ge from the Materials Project"]}, "opposite_growth": {"chemical_potentials_from_elements_at_0_K_eV": {"N": -1.03}, "in_equilibrium_with": ["N₂ gas at 1000 K and 1 bar"], "adds_to_formation_energy_eV": 0.27}}, "structure": {"cell": {"a": 7.246, "b": 4.184, "c": 9.265, "beta": 108.86}, "sites": [["Ba", "2e", 0.1887, 0.25, 0.3819], ["Ba", "2e", 0.2033, 0.25, 0.9609], ["Ga", "2e", 0.5398, 0.25, 0.754], ["Ge", "2e", 0.6575, 0.25, 0.297], ["N", "2e", 0.8146, 0.25, 0.8281]], "relaxed_in": "r²SCAN+rVV10", "starting_structure": "a measured one from the Crystallography Open Database"}, "ground_state": {"method": "r²SCAN+rVV10", "program": "our DFT code", "energy_above_hull_meV_per_atom": 0, "magnetic_order": "none"}, "notes_on_the_results": {"notes": ["Charges from +3 to +1 were calculated, in a supercell of 50 atoms whose images lie 10.6 Å apart. There, at one mean-value k-point, away from Γ, VASP relaxed four defect structures with PBEsol, and then, with r²SCAN+rVV10, the best at each charge that the defect held. A relaxation stops, often at its first step in the second functional, once it is predicted to gain under 4 meV more in the first or 8 meV in the second, and that gain is counted. One that runs out of steps may have up to 50 meV left. The size correction (after Kumagai and Oba) uses a static permittivity of 16 to 39 by axis, from our DFT code's perturbation theory with r²SCAN. That functional gives this crystal a direct gap of only 0.51 eV, so the permittivity is a rough one, from a coarse k-mesh that avoids the points of high symmetry.", "Aligned by the mean electrostatic potential, HSE06's valence-band top lies 0.18 eV below r²SCAN+rVV10's, and its conduction-band bottom 0.17 eV above r²SCAN+rVV10's, whose gap is 0.03 eV with the supercell's settings. Since its bands meet or nearly do, r²SCAN+rVV10's edges needn't be the same states as HSE06's, so whatever rests on them is rough. Unless it is said below, a deep level stays put while those edges move, so its depth changes by that edge's shift.", "The formation energies and levels are from single points in our DFT code with r²SCAN+rVV10, at the same k-point, on the structures that VASP relaxed: the perfect cell's and the defect's at charges of +2 and +1. The elements' energies are our DFT code's too, as the chemical potentials are. The structures, the spins, the orbitals that decide which states count and the band masses are VASP's. So are r²SCAN's own gap and band edges above.", "The level (+1/0) is shallow: no supercell had that charge, and a hydrogen-like model with a calculated band mass of 0.46 free-electron masses binds it by under 0.01 eV.", "At a charge of +1, its nearest Ga (at first 1.89 Å away) moves about 0.2 Å inwards.", "No run was made at a charge of 0, so a deeper state there isn't ruled out. No run was made at a negative charge, since the search stops where PBEsol shows no level of the defect's own for more electrons, so such a state isn't ruled out.", "N₂ is taken as no richer than at 1000 K and 1 bar, and all else is at 0 K. With the Fermi level less than 0.03 eV above the valence-band top its energy is below zero, so it would form until it had pushed the Fermi level back.", "At a charge of +2, where it isn't stable, the last carriers may be the band's own, which only so small a cell holds near the defect.", "The remaining notes are on the crystal's structure and ground state.", "In r²SCAN+rVV10, a gap as narrow as this crystal's is often half the real one, or less."]}, "run_times": {"this_property": ["Our DFT code, r²SCAN single point, 2 runs (10 atoms): 8 s (36 k-points) and 14 s (144 k-points) on 4 vCPUs (AMD EPYC).", "Our DFT code, r²SCAN single point with band energies (10 atoms, 96 k-points, bands at 160 k-points): 14 s on 16 vCPUs (AMD EPYC).", "Our DFT code, r²SCAN single point with band energies, 2 runs (10 atoms, 96 k-points): 13 s (bands at 15 k-points) and 14 s (bands at 22 k-points) on 4 vCPUs (AMD EPYC).", "Our DFT code, HSE06 single point with band energies, 4 runs (10 atoms, 70 k-points): from 3.0 min (bands at 2 k-points) to 6.0 min (bands at 14 k-points) on 16 vCPUs (AMD EPYC), summing to 18 min.", "Our DFT code, r²SCAN single point with band energies (10 atoms, 72 k-points, bands at 4 k-points): 13 s on 4 vCPUs (AMD EPYC).", "Our DFT code, r²SCAN DFPT permittivity and Born charges with their ground state (10 atoms, 36 k-points): 2.1 min on 16 vCPUs (AMD EPYC).", "Our DFT code, r²SCAN DFPT Γ-point phonons with their ground state (10 atoms, 36 k-points): 7.4 min on 16 vCPUs (AMD EPYC).", "pydefect, finite-size charge corrections, 6 runs: 2 to 3 s each on 4 vCPUs (AMD EPYC), summing to 14 s.", "Our DFT code, r²SCAN+rVV10 single point, 3 runs (1 k-point): from 58 s (50 atoms) to 63 s (49 atoms, charged cell) on 4 vCPUs (Intel Xeon), summing to 3.0 min.", "Our DFT code, r²SCAN+rVV10 single point with band energies (10 atoms, 72 k-points, bands at 4 k-points): 21 s on 4 vCPUs (Intel Xeon).", "Its runs, timed or not, include those on the perfect crystal, and any on an element, but not those behind its hull of competing phases."]}}